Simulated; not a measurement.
{"formula": "CsYCuBr6", "space_group": "P1", "property": "effective masses", "method": {"name": "r²SCAN+rVV10 without spin–orbit coupling or phonons, as the bare bands' conductivity masses, averaged over each edge's carriers at 300 K", "program": "The DFT code and BoltzTraP2 26.3.1"}, "notes": ["A carrier's mass is the harmonic mean over directions.", "The distance to the next band is the least at one k-point, among the states within 0.1 eV of the edge.", "A density-of-states mass is that of one band with both spins which would hold as many carriers.", "The moments are held in their order, which a real crystal may have lost at 300 K. Another order, even of nearly the same energy, can halve or double a heavy mass.", "Coordinates of k are in the reciprocal axes of the conventional cell.", "The remaining notes are on the crystal's structure and ground state.", "Without a U, the gap in r²SCAN+rVV10 of a compound with moments on an open d shell can be several times too narrow.", "r²SCAN+rVV10 can choose the wrong magnetic order, or give one to a crystal that really has none."], "caution": "Some of these results are doubtful; see the notes after them.", "values": {"electron_mass_mₑ": 6.5, "electron_masses_by_direction_mₑ": {"at 14° from [110]": 3.7, "at 18° from [1−11]": 5.9, "at 18° from the normal to the ab plane": 46}, "electron_density_of_states_mass_mₑ": 5.7, "effective_density_of_conduction_states_at_300_K_per_cm3": 3.4e+20, "conduction_bottom_at": "zone-boundary point k = (0.5, −0.5, 0)", "distance_to_the_next_conduction_band_of_its_spin_eV": 3.35, "distance_to_the_conduction_bottom_of_the_other_spin_eV": 3.42, "hole_mass_mₑ": 4.1, "hole_masses_by_direction_mₑ": {"at 11° from c": 2.9, "at 7° from [1−10]": 3.9, "at 19° from [110]": 8.2}, "hole_density_of_states_mass_mₑ": 2.7, "effective_density_of_valence_states_at_300_K_per_cm3": 1.1e+20, "valence_top_at": "Γ", "distance_to_the_next_valence_band_of_its_spin_eV": 0.14, "distance_to_the_valence_top_of_the_other_spin_eV": 0.05}, "structure": {"cell": {"a": 6.667, "b": 6.612, "c": 7.084, "alpha": 93.57, "beta": 101.37, "gamma": 103.04}, "sites": [["Cs", "1a", 0, 0, 0], ["Y", "1a", 0.4626, 0.5637, 0.5373], ["Cu", "1a", 0.8654, 0.2859, 0.4264], ["Br", "1a", 0.0832, 0.5625, 0.2798], ["Br", "1a", 0.1886, 0.1837, 0.5779], ["Br", "1a", 0.4204, 0.7878, 0.8496], ["Br", "1a", 0.5522, 0.3438, 0.2133], ["Br", "1a", 0.6843, 0.9052, 0.3927], ["Br", "1a", 0.8035, 0.4414, 0.745]], "relaxed_in": "r²SCAN+rVV10", "starting_structure": "a calculated one from the Alexandria database"}, "ground_state": {"method": "r²SCAN+rVV10", "program": "dft", "energy_above_hull_meV_per_atom": 57, "magnetic_order": "ferromagnetic", "kind_of_order_is_decided_in_this_method": false}, "notes_on_the_results": {"notes": ["HSE06 puts the conduction bottom near k = (0.4, −0.37, 0.37), so the electrons' masses may differ from these.", "HSE06 puts the valence top near k = (0.18, 0.04, 0.32), so the holes' masses may differ from these.", "The gap of these bands, 0.74 eV, is well under HSE06's, 1.93, but HSE06 can overstate the gaps of such compounds, so either may be the nearer.", "The remaining notes are on the crystal's structure and ground state.", "The crystal's relaxation moved far from the starting structure.", "The magnetic order is undecided, since the lowest states are too close to rank with confidence."], "on_the_method": {"known_error": "We have no test on magnets or on bands as narrow as its electrons' and holes', whose masses depend strongly on the functional, and whose real carriers often hop as small polarons."}}, "run_times": {"this_property": ["r²SCAN+rVV10 single point with band energies, 6 runs (9 atoms, 144 k-points, spin-polarised): from 20 s (bands at 114 k-points) to 67 s (bands at 320 k-points) on 16 vCPUs, summing to 4.8 min.", "BoltzTraP2, band interpolation and Boltzmann transport (9 atoms, 7 bands, 476 irreducible k-points): 8 s on 4 vCPUs (AMD EPYC).", "Together these used 78 vCPU-minutes."]}}